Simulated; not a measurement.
{"formula": "Yb2Pd3Ge5", "space_group": "Ibam", "property": "Bader charges", "method": {"name": "r²SCAN, with Bader's analysis of the density", "program": "our DFT code", "known_error": "In our tests on over 100 crystals, our DFT code's and VASP's mean charges of an element differed by 0.01 e in the median, and by about 0.3 e at most, in perchlorates, where our DFT code's match a calculation with all the electrons."}, "notes": ["Sites are numbered by element in the order of the structure's list, and are given only where an element's atoms differ by 0.05 e or more.", "A Bader charge is not an oxidation state: in a salt it's usually smaller, and in an alloy it also counts how the atoms share the space.", "Our own script averages the atoms' charges, and gives any maximum of the density on a bond between two like atoms of a non-metal or metalloid to those atoms.", "Electrons between the atoms, as in an electride, count as an atom's unless the density has a maximum there.", "The values leave out spin–orbit coupling.", "The remaining notes are on the crystal's structure and ground state.", "r²SCAN binds trivalent Yb too weakly, by about 0.6 eV for each Yb atom beyond its usual error, and divalent YbCl₂ by 0.4, in our tests against measurement. It also puts Yb's filled 4f levels too high, which narrows the gap of a compound of divalent Yb or closes it."], "caution": "The crystal's structure or ground state is in some doubt; see the notes after the results.", "values": {"mean_charges_e": {"Yb": 1.48, "Pd": -0.75, "Ge": -0.14}, "charges_of_unlike_sites_e": {"Pd1": -0.54, "Pd2": -0.86, "Ge1": -0.1, "Ge2": -0.07, "Ge3": -0.23}, "mean_basin_volumes_Å3": {"Yb": 16.5, "Pd": 19.9, "Ge": 18.5}}, "structure": {"cell": {"a": 10.273, "b": 11.936, "c": 6.04}, "sites": [["Yb", "8j", 0.229, 0.3687, 0], ["Pd", "4a", 0, 0, 0.25], ["Pd", "8j", 0.1101, 0.6416, 0], ["Ge", "4b", 0.5, 0, 0.25], ["Ge", "8g", 0, 0.2222, 0.25], ["Ge", "8j", 0.1591, 0.104, 0]], "relaxed_in": "r²SCAN", "starting_structure": "a calculated one from the Open Quantum Materials Database"}, "ground_state": {"method": "r²SCAN", "program": "our DFT code", "energy_above_hull_meV_per_atom": 4, "magnetic_order": "none"}, "notes_on_the_results": {"notes": ["The remaining notes are on the crystal's structure and ground state.", "Spin–orbit coupling takes the ground state's density of states at the Fermi level from 0.48 to 1.03 per eV per atom. So large a change may come from a sharp peak, and is then unreliable."]}, "run_times": {"this_property": ["Our DFT code, r²SCAN single point with Bader charges (20 atoms, 288 k-points): 60 s on 16 vCPUs (Intel Xeon)."]}}